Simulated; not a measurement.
{"formula": "LaPd5As", "space_group": "P4/mmm", "property": "relaxed structure and formation energy", "method": {"name": "r²SCAN", "program": "dft", "known_error": "On alloys and other crystals with few anions or none in our tests, it missed measured formation enthalpies by 0.05 eV per atom and volumes by 1.5% on average. Its competing phases and elements may have used any of our builds. Put on one zero, their energies agreed within 0.13 meV per atom in nine of ten, but about one magnetic run in fifty ended in another state."}, "notes": ["A learned potential took the relaxation's first steps, and DFT finished it. No distortion of lower symmetry was looked for, except any that an order of spins or orbitals brings, so the crystal may be unstable against one.", "The hull is built from a list of measured and predicted phases of these elements, in the same method. Most of those were relaxed by a learned potential and then loosely by DFT, which in a few left the potential's cell as it was.", "In our tests the cohesive energies of 22 transition metals missed by 0.4 eV per atom on average, and a compound carries its elements' errors in proportion.", "The states at the Fermi level are averaged over about 0.1 eV.", "A label such as Pd1 counts that element's sites, in the structure's order.", "The formation energy is relative to double hcp La, fcc Pd (ferromagnetic in r²SCAN, unlike the real metal; the moments lower that metal by about 10 meV per Pd atom) and black As (not its usual form).", "Our list of phases has no other structure of this formula, so none was compared."], "structure": {"cell": {"a": 4.163, "c": 7.198}, "sites": [["La", "1a", 0, 0, 0], ["Pd", "1c", 0.5, 0.5, 0], ["Pd", "4i", 0, 0.5, 0.2983], ["As", "1d", 0.5, 0.5, 0.5]], "relaxed_in": "r²SCAN", "before_relaxation": {"source": "a calculated one from the Alexandria database", "space_group": "P4/mmm", "cell": {"a": 4.196, "c": 7.245}, "sites": [["La", "1a", 0, 0, 0], ["Pd", "1c", 0.5, 0.5, 0], ["Pd", "4i", 0, 0.5, 0.2978], ["As", "1d", 0.5, 0.5, 0.5]]}}, "values": {"formation_energy_eV_per_atom": -0.637, "energy_above_hull_meV_per_atom": 59, "cohesive_energy_eV_per_atom": 4.54, "band_gap_eV": 0.0, "states_at_fermi_level_per_eV_per_atom": 0.38, "unenhanced_sommerfeld_coefficient_mJ_per_K2_per_mol_of_atoms": 0.89, "density_g_per_cm3": 9.93, "volume_Å3_per_atom": 17.82, "magnetic_order": "none", "dimensions_of_bonding": 3, "is_polar": false, "nearest_neighbours_Å": {"Pd–As": 2.54, "La–Pd": 2.94}, "neighbours": {"La": "12 Pd (4 at 2.94 and 8 at 2.99 Å) [cuboctahedron]", "Pd1": "4 La at 2.94 Å and 8 Pd at 2.99 Å [cuboctahedron]", "Pd2": "2 As at 2.54 Å (110° apart), 7 Pd (1 at 2.90, 4 at 2.94 and 2 at 2.99 Å) and 2 La at 2.99 Å", "As": "8 Pd at 2.54 Å [AsPd₈ cube]"}, "lowest_mixture_of_other_formulas": [{"formula": "La2Pd8As", "space_group": "Amm2", "share_of_atoms": 0.604, "formation_energy_eV_per_atom": -0.758, "structure_is_by_analogy": true}, {"formula": "La2Pd21As6", "space_group": "Fm-3m", "share_of_atoms": 0.319, "formation_energy_eV_per_atom": -0.547, "structure_is_by_analogy": true}, {"formula": "LaPd4As2", "space_group": "P4_2/mnm", "share_of_atoms": 0.077, "formation_energy_eV_per_atom": -0.829, "structure_is_from": "Alexandria"}], "energy_above_that_mixture_meV_per_atom": 59}, "notes_on_the_results": {"notes": ["The relaxed crystal is itself among the listed phases, one from Alexandria.", "No lower state came from starting with parallel spins."]}, "run_times": {"relaxation_and_ground_state": ["The learned potential PET-MAD, first guess at the structure, which DFT may not use (7 atoms): 15 s on 4 vCPUs (AMD EPYC).", "r²SCAN single point, 5 runs (7 atoms): from 8 s (64 k-points, spin-polarised) to 16 s (720 k-points) on 4 vCPUs (AMD EPYC), summing to 58 s.", "r²SCAN relaxation (7 atoms, 294 k-points, 5 steps): 14 s on 4 vCPUs (AMD EPYC).", "r²SCAN single point with band energies (7 atoms, 384 k-points, bands at 179 k-points): 14 s on 4 vCPUs (AMD EPYC).", "Together these used 6.7 vCPU-minutes."]}}